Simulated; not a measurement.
{"formula": "AuS2O6F2", "space_group": "P-1", "property": "magnetic ground state among collinear orders", "method": {"name": "r²SCAN+rVV10", "program": "dft", "known_error": "On insulators without a U in our tests, it told rightly whether a magnet has a net moment or is an antiferromagnet in 124 of 135, missed measured ordered moments by 0.4 μB on average, and gave an order to 9 of 22 that really have none. Its competing phases and elements may have used one too. Put on one zero, their energies agreed within 0.13 meV per atom in nine of ten, but about one magnetic run in fifty ended in another state."}, "notes": ["The moments are spins alone, and a site's is that within a sphere whose radius is about 0.4 of its atom's shortest bond.", "A label such as O1 counts that element's sites, in the structure's order.", "The values with spin–orbit coupling rest on a further run, with no atom moved and the spins started along c. All the others leave it out.", "Without a U, the gap in r²SCAN+rVV10 of a compound with moments on an open d shell can be several times too narrow."], "caution": "Some of these results are doubtful; see the notes after them.", "values": {"magnetic_order": "antiferromagnetic", "kind_of_order_is_decided_in_this_method": true, "net_moment_μB_per_formula_unit": 0.0, "site_moments_μB": {"Au": [0.55, -0.55], "O1": [0.05, -0.05], "O3": [0.06, -0.06]}, "with_spin_orbit": {"sizes_of_spin_moments_μB": {"Au": 0.53}}, "without_it_on_the_same_k_points": {"sizes_of_spin_moments_μB": {"Au": 0.55}}, "list_of_orders_from_another_structure_or_filling": [{"order": "parallel spins", "energy_meV_per_magnetic_atom": 0}, {"order": "spins opposed in none of the Au–Au pairs at 5.05 Å and all at 7.01 Å", "energy_meV_per_magnetic_atom": 0.1}, {"order": "spins opposed in 1/3 of the Au–Au pairs at 5.05 Å and all at 7.01 Å", "energy_meV_per_magnetic_atom": 15.1}, {"order": "spins opposed in 2/3 of the Au–Au pairs at 5.05 Å and none at 7.01 Å", "energy_meV_per_magnetic_atom": 32}, {"order": "the ground state's order (spins opposed in 2/3 of the Au–Au pairs at 5.05 Å and all at 7.01 Å)", "energy_meV_per_magnetic_atom": 32}]}, "structure": {"cell": {"a": 4.863, "b": 5.053, "c": 6.986, "alpha": 91.05, "beta": 96.29, "gamma": 114}, "sites": [["Au", "1a", 0, 0, 0], ["S", "2i", 0.3306, 0.6906, 0.7497], ["O", "2i", 0.0537, 0.6778, 0.8229], ["O", "2i", 0.3677, 0.4255, 0.7577], ["O", "2i", 0.4033, 0.0407, 0.1828], ["F", "2i", 0.2728, 0.7379, 0.5319]], "relaxed_in": "r²SCAN+rVV10", "starting_structure": "a calculated one from the Alexandria database"}, "ground_state": {"method": "r²SCAN+rVV10", "program": "dft", "energy_above_hull_meV_per_atom": 34}, "notes_on_the_results": {"notes": ["By their coarse meshes of k-points, the list's energies can be several meV off.", "The runs in the list of orders had another structure, spin state or filling of the orbitals than the ground state, so their energies don't measure the coupling of its spins.", "The crystal's relaxation began in space group P-3 with 11 atoms in the primitive cell, and didn't keep that symmetry.", "Spins are opposed in all of the Au–Au pairs at 4.86 Å and in all at 5.05 Å. The spins form alternating (−1 1 1) layers, 3.7 Å apart.", "This is the lowest state found from eight collinear starts. The list's distances and energies, per Au, are from rougher runs with fewer k-points, on the structure to which parallel spins first relaxed. With the two compared states relaxed and with the full k-points, this state lies 9.6 meV per Au below parallel spins. The list leaves out the state without moments, which lies at +111.", "This order ends lower than in the list, after a relaxation that strains the crystal by up to 9.7% and shifts atoms by up to 0.58 Å.", "Parallel spins gain 468 meV per Au on leaving the crystal's symmetry, under which the electrons share a degenerate level's orbitals equally. That comes from filling some of those orbitals rather than others, together with the distortion, and mostly from the filling if the atoms hardly move. The comparison of the orders allows for it."]}}